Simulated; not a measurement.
{"formula": "Ti3Ir", "space_group": "Pm-3n", "property": "vacancy", "of": {"defect": "Ti vacancy", "charge": 0}, "method": {"name": "r²SCAN supercell, relaxed in a fixed cell", "program": "dft", "known_error": "In 25 pure metals the vacancy's energy was 0.3 eV from the measured one on average and up to 1.1 eV off; no alloy or metallic compound was checked, and of magnetic compounds only two oxides, whose O vacancies were 0.3 and 0.9 eV too high."}, "notes": ["The values leave out spin–orbit coupling."], "caution": "The crystal's structure or ground state is in some doubt; see the notes after the results.", "structure": {"cell": {"a": 5.004}, "sites": [["Ti", "6c", 0.25, 0, 0.5], ["Ir", "2a", 0, 0, 0]], "relaxed_in": "r²SCAN", "starting_structure": "a measured one from the Crystallography Open Database"}, "values": {"formation_energy_with_its_atom_put_in_its_element_eV": null, "element_as": null, "change_of_net_moment_muB": null}, "ground_state": {"method": "r²SCAN", "program": "dft", "energy_above_hull_meV_per_atom": 0, "magnetic_order": "ferrimagnetic", "kind_of_order_is_decided_in_this_method": false}, "notes_on_the_results": {"notes": ["Its energy isn't settled. It changes the moments of atoms over 5.0 Å away by up to 0.4 μB, so the supercell has left the crystal's magnetic state. In a supercell of 64 atoms that repeats every 10.0 Å, the calculation gave 2.54 eV for the vacancy on Ti, against ω-Ti (space group P6/mmm, lower in r²SCAN than its usual form). The cell's net moment changed by −1.92 μB. A lone vacancy's energy in this crystal may be very different, so nothing here counts as a value. A learned potential (PET-OMat) gave DFT its first guess.", "The remaining notes are on the crystal's structure and ground state.", "The magnetic order is undecided, since the lowest states are too close to rank with confidence. DFT often gives a metal weak moments that the real one lacks, so this one's may not be real."]}, "run_times": {"this_property": ["The learned potential PET-OMat, relaxations of a supercell with a vacancy (63 atoms, 2 defect positions): 31 s on 16 vCPUs (Intel Xeon).", "r²SCAN relaxation in a fixed cell, 5 runs (3×3×3 k-mesh, spin-polarised): from 14 min (63 atoms, 4 steps) to 36 min (63 atoms, 5 steps) on 16 vCPUs (AMD EPYC), summing to 1.8 h.", "r²SCAN single point, 5 runs (spin-polarised): from 19 s (8 atoms, 1,024 k-points) to 62 min (63 atoms, 128 k-points) on 16 vCPUs (AMD EPYC), summing to 95 min.", "r²SCAN single point (8 atoms, 6×6×6 k-mesh, spin-polarised): 32 s on 4 vCPUs (AMD EPYC).", "Together these used 54 vCPU-hours.", "Its runs, timed or not, include those on the perfect crystal, but not any shared ones behind its element's energy."]}}